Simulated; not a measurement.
{"material": "A free film of monoclinic (P2₁/c) Hf0.5Zr0.5O2 with (001) faces, 6 layers of cations thick, in a 2×1 cell, at its crystal's own lattice, bare, doped with 1 × (2 N for O and 1 O vacancy) in the cell", "series": ["A free film of Hf0.5Zr0.5O2, 6 layers of cations thick, with 4 in each, at its crystal's own lattice, doped with 1 × (2 N for O and 1 O vacancy) in the cell. What changes is the phase and its face.", "A free film of a compound in the phase monoclinic (P2₁/c) with (001) faces, 6 layers of cations thick, in a 2×1 cell, at its crystal's own lattice, bare, doped with 1 × (2 N for O and 1 O vacancy) in the cell. What changes is the compound.", "A free film of monoclinic (P2₁/c) Hf0.5Zr0.5O2 with (001) faces, 6 layers of cations thick, in a 2×1 cell, at its crystal's own lattice, bare, doped with 1 × (a dopant's neutral group) in the cell. What changes is the dopant."], "method": "Plane-wave PAW DFT in VASP 6.6.1, with static nuclei and a 600 eV cutoff, on a neutral periodic film of Hf12Zr12O45N2 with 14 Å of vacuum and a dipole correction. It was cut from the crystal's r²SCAN+rVV10 structure (indexed on a cell of 5.109, 5.208 and 5.269 Å at 90.0°, 99.2° and 90.0°), with a face of 10.217 × 5.208 Å at 90.0°. Hf and Zr fill alternate planes, which cross the film. Energies are on a 1×2 k-mesh that is shifted off Γ. Levels are on a 1×2 one with Γ, which can miss a band's edge, and so are HSE06's energies, as differences from r²SCAN+rVV10's. One-shot HSE06 is HSE06's energy and levels on r²SCAN+rVV10's orbitals, without self-consistency. There is no vibrational energy, substrate or electrode. The cell has 24 cation sites, 4 in each layer, so the dopants aren't dilute. At each depth the learned potential PET-MAD, with an electrostatic term of ours, searched their sites and surroundings, from the undoped film's r²SCAN+rVV10 structure. The dopants stay in the named layers of cations, or for an anion beside them, and anything that only balances their charge may lie about a layer further. The middle is only 2 layers under a face's, so it isn't the bulk. It is both central layers, which dopants may share, so the sign of the vacuum's step there can depend on which the search took. r²SCAN+rVV10 relaxed the lowest few, with every atom free and steps from PET-MAD, and the other functionals' values are single points on the lowest that keeps the phase, or failing that the lowest. For the solution energy the undoped film takes up 2 NH3 and gives off 3 H2O, with molecules as free ones at 0 K. By our own mark, a doped film keeps its phase if the bonds of the half of its cations that lie furthest from the dopants are, as vectors, within 0.16 Å of the undoped film's on average.", "known_errors": ["r²SCAN+rVV10's segregation energies, against 4 estimated from annealed surfaces (Y in ZrO2 and Al2O3, Ca in MgO and Mg in Al2O3): 143% off on average (our mark is 50%), and 3 are too large in size; 4 of 4 have the right sign. This missed our marks. Their trends across dopants, and the solution energies, are unchecked.", "The crystals' ionisation energies in HSE06, one-shot or self-consistent, against 9 from photoemission on oxides and GaN: 7% off on average (our mark is 10%), and 3 are too large in size; the changes between them are 71% off (mark 50%), and 24 of 27 go the right way. This missed our marks.", "A search with twice the effort, from another seed, found a lower form, by over 0.05 eV a cell, in 3 of 35 of the dopants' depths that keep their phase. The largest gain was 1.05 eV a cell, or 70% of their mean solution energy.", "In PBEsol, Quantum ESPRESSO's energies for each area differ from VASP's by 1.1% on average, in 82 of our bare films.", "On average over the 306 of our bare Hf0.5Zr0.5O2 films that had both, one-shot HSE06 differs from self-consistent HSE06 by 0.2% in the energy for each area, +0.05 eV (+0.6%) in the ionisation energy and +0.13 eV (+2.4%) in the gap.", "A dopant's own empty level may be further off. One-shot gaps are wider than self-consistent ones by 10% in TiO2, 32% in CeO2, and within 5% of them in our other compounds that had both.", "A doped film often has several nearly tied forms, and which is lowest can change the vacuum's step by 1 eV, or as much as its whole size."], "doubts": ["Some of these results are doubtful; see the notes after them."], "thickness_at_the_crystal's_density_nm": 1.56, "segregation_energy_eV_per_N": {"about": "The film's energy with the dopants there, over that with them in its middle.", "in the top layer": {"r²SCAN+rVV10": -0.652, "r²SCAN": -0.632, "PBEsol": -0.647, "LDA": -0.722, "one-shot HSE06": -0.675, "methods_agree_on_the_sign": "yes"}, "in the second layer": {"r²SCAN+rVV10": -0.339, "r²SCAN": -0.316, "PBEsol": -0.314, "LDA": -0.374, "one-shot HSE06": -0.348, "methods_agree_on_the_sign": "yes"}}, "about_the_edges": "Against the vacuum beside each face. The film's own edges are its last filled and first empty levels, wherever in the film they lie.", "the_undoped_film's_own_edges_eV": {"r²SCAN+rVV10": {"top": {"ionisation_energy": 7.33, "electron_affinity": 3.25}, "bottom": {"ionisation_energy": 7.81, "electron_affinity": 3.73}, "gap": 4.08}, "one-shot HSE06": {"top": {"ionisation_energy": 8.1, "electron_affinity": 2.8}, "bottom": {"ionisation_energy": 8.58, "electron_affinity": 3.28}, "gap": 5.3}}, "about_the_sites": "Coordinations are Hoppe's effective ones, with their weighted bond lengths, and charges are Bader's. A vacancy's place is the undoped film's O site that is left over when the others are paired with the doped film's anions. Those often move so that two or more sites share the vacancy, and another of them, a few Å away, could then as well have been given.", "with_the_dopants": {"in the top layer": {"search": "PET-MAD relaxed 865 starts, of which 2 left the phase, and r²SCAN+rVV10 relaxed 3. Of PET-MAD's starts, 2 came from the forms that like dopants or hosts take. The others ended +0.05 and +0.05 eV from this one.", "r²SCAN+rVV10_change_in_the_bonds_far_from_them_A": 0.01, "that_change_in_each_layer_from_the_top_A": [0.57, 0.14, 0.04, 0.02, 0.01, 0.01], "solution_energy_eV_per_N": {"r²SCAN+rVV10": 2.635, "r²SCAN": 2.59, "PBEsol": 2.266, "LDA": 2.426, "one-shot HSE06": 2.314, "methods_agree_on_the_sign": "yes"}, "change_from_the_undoped_film_in_the_top's_vacuum_over_the_bottom's_eV": {"r²SCAN": -0.59, "PBEsol": -0.55, "LDA": -0.54}, "the_film's_own_edges_eV": {"r²SCAN+rVV10": {"top": {"ionisation_energy": 6.82, "electron_affinity": 2.95}, "bottom": {"ionisation_energy": 7.88, "electron_affinity": 4.02}, "gap": 3.87}, "one-shot HSE06": {"top": {"ionisation_energy": 7.44, "electron_affinity": 2.61}, "bottom": {"ionisation_energy": 8.5, "electron_affinity": 3.68}, "gap": 4.83}}, "r²SCAN+rVV10_sites": [{"what": "N", "depth_under_the_top_layer_A": 1.49, "as": "1 N on 4 cations at 2.12 Å, -1.63 e"}, {"what": "N", "depth_under_the_top_layer_A": 1.41, "distances_to_those_before_A": [4.95], "as": "1 N on 4 cations at 2.13 Å, -1.62 e"}, {"what": "O vacancy", "depth_under_the_top_layer_A": -0.8, "distances_to_those_before_A": [3.99, 4.32]}]}, "in the second layer": {"search": "PET-MAD relaxed 923 starts, of which 13 left the phase, and r²SCAN+rVV10 relaxed 4. Of PET-MAD's starts, 5 came from the forms that like dopants or hosts take. The others ended +0.61, +0.67 and +0.86 eV from this one.", "r²SCAN+rVV10_change_in_the_bonds_far_from_them_A": 0.03, "that_change_in_each_layer_from_the_top_A": [0.68, 0.29, 0.09, 0.04, 0.02, 0.02], "solution_energy_eV_per_N": {"r²SCAN+rVV10": 2.948, "r²SCAN": 2.907, "PBEsol": 2.599, "LDA": 2.774, "one-shot HSE06": 2.641, "methods_agree_on_the_sign": "yes"}, "change_from_the_undoped_film_in_the_top's_vacuum_over_the_bottom's_eV": {"PBEsol": -0.62, "LDA": -0.61}, "the_film's_own_edges_eV": {"r²SCAN+rVV10": {"top": {"ionisation_energy": 6.56, "electron_affinity": 2.67}, "bottom": {"ionisation_energy": 7.7, "electron_affinity": 3.81}, "gap": 3.89}, "one-shot HSE06": {"top": {"ionisation_energy": 7.11, "electron_affinity": 2.36}, "bottom": {"ionisation_energy": 8.25, "electron_affinity": 3.5}, "gap": 4.75}}, "r²SCAN+rVV10_sites": [{"what": "N", "depth_under_the_top_layer_A": 1.63, "as": "1 N on 3 cations at 2.05 Å, -1.64 e"}, {"what": "N", "depth_under_the_top_layer_A": 3.16, "distances_to_those_before_A": [5.68], "as": "1 N on 3 cations at 2.04 Å, -1.57 e"}, {"what": "O vacancy", "depth_under_the_top_layer_A": -1.12, "distances_to_those_before_A": [4.19, 5.16]}]}, "in the middle": {"search": "PET-MAD relaxed 800 starts, of which 101 left the phase, and r²SCAN+rVV10 relaxed 3. Of PET-MAD's starts, 4 came from the forms that like dopants or hosts take. The others ended -0.06 (out of the phase) and +0.16 eV from this one.", "r²SCAN+rVV10_change_in_the_bonds_far_from_them_A": 0.04, "that_change_in_each_layer_from_the_top_A": [0.06, 0.2, 0.34, 0.09, 0.04, 0.02], "solution_energy_eV_per_N": {"r²SCAN+rVV10": 3.287, "r²SCAN": 3.222, "PBEsol": 2.913, "LDA": 3.148, "one-shot HSE06": 2.989, "methods_agree_on_the_sign": "yes"}, "change_from_the_undoped_film_in_the_top's_vacuum_over_the_bottom's_eV": {"PBEsol": -0.28, "LDA": -0.27}, "the_film's_own_edges_eV": {"r²SCAN+rVV10": {"top": {"ionisation_energy": 6.79, "electron_affinity": 3.64}, "bottom": {"ionisation_energy": 7.57, "electron_affinity": 4.43}, "gap": 3.14}, "one-shot HSE06": {"top": {"ionisation_energy": 7.36, "electron_affinity": 3.18}, "bottom": {"ionisation_energy": 8.15, "electron_affinity": 3.97}, "gap": 4.18}}, "r²SCAN+rVV10_sites": [{"what": "O vacancy", "depth_under_the_top_layer_A": 4.65}, {"what": "N", "depth_under_the_top_layer_A": 6.71, "distances_to_those_before_A": [3.84], "as": "1 N on 4 cations at 2.13 Å, -1.67 e"}, {"what": "N", "depth_under_the_top_layer_A": 3.88, "distances_to_those_before_A": [2.26, 3.83], "as": "1 N on 4 cations at 2.19 Å, -1.74 e"}]}}, "r²SCAN+rVV10_structure_with_the_dopants_in_the_top_layer": {"cell_A": [[10.217, 0.0, 0.0], [0.0, 5.208, 0.0], [0.0, 0.0, 29.4]], "fractional_positions": {"O": "0.1722 0.6492 0.7624; 0.7039 0.7794 0.7592; 0.9971 0.1498 0.7487; 0.4290 0.7279 0.7115; 0.9316 0.6844 0.7004; 0.7398 0.2925 0.6923; 0.2342 0.2376 0.6873; 0.5045 0.3284 0.6615; 0.9902 0.2706 0.6557; 0.4596 0.8239 0.6144; 0.9686 0.7982 0.6090; 0.2706 0.2606 0.5946; 0.7677 0.2580 0.5940; 0.2312 0.7491 0.5815; 0.7316 0.7482 0.5796; 0.5346 0.2124 0.5656; 0.0394 0.1995 0.5646; 0.5045 0.7007 0.5220; 0.0047 0.6980 0.5204; 0.3110 0.2508 0.5038; 0.8113 0.2515 0.5033; 0.2699 0.7602 0.4934; 0.7712 0.7607 0.4908; 0.5789 0.3040 0.4754; 0.0800 0.3061 0.4751; 0.5533 0.7985 0.4301; 0.0476 0.8038 0.4294; 0.3530 0.2535 0.4147; 0.8521 0.2586 0.4143; 0.3118 0.7447 0.4057; 0.8133 0.7556 0.4007; 0.1164 0.2099 0.3866; 0.6155 0.2298 0.3853; 0.1174 0.7404 0.3355; 0.6142 0.7874 0.3321; 0.8837 0.2639 0.3285; 0.3692 0.1847 0.3264; 0.3736 0.6937 0.3213; 0.8697 0.7691 0.3105; 0.1544 0.2885 0.2944; 0.6483 0.3406 0.2922; 0.1003 0.7879 0.2451; 0.3870 0.8523 0.2406; 0.6671 0.8370 0.2390; 0.8960 0.2862 0.2376", "Zr": "0.2637 0.9024 0.7259; 0.8315 0.9838 0.7236; 0.3409 0.5392 0.6403; 0.8449 0.5472 0.6374; 0.3812 0.9638 0.5499; 0.8816 0.9606 0.5486; 0.4226 0.5461 0.4604; 0.9234 0.5439 0.4587; 0.4642 0.9590 0.3712; 0.9684 0.9644 0.3686; 0.0044 0.5187 0.2760; 0.5300 0.6566 0.2712", "Hf": "0.0768 0.4429 0.7154; 0.6110 0.5761 0.7112; 0.6132 0.0674 0.6271; 0.1223 0.0352 0.6257; 0.1601 0.4625 0.5363; 0.6622 0.4637 0.5360; 0.2022 0.0431 0.4468; 0.7041 0.0527 0.4458; 0.2495 0.4472 0.3572; 0.7355 0.4846 0.3555; 0.2438 0.9363 0.2829; 0.7799 0.0727 0.2732", "N": "0.1875 0.7386 0.6711; 0.7038 0.7974 0.6683"}}, "notes_on_the_results": {"doubts": ["The film with the dopants in the middle is only metastable. Another, in which the bonds far from them change by 0.16 Å, lies 0.06 eV a cell lower in r²SCAN+rVV10. No barrier towards the lower film was calculated, so this one may only rest on a shoulder on the way there.", "With the dopants in the second layer, the O vacancy has ended at or partly at the top face, so the values there include its own segregation.", "The undoped film may have such a lower form too, whether or not its own record has found one, so this doesn't show that the dopants cause it."]}, "run_times": ["a crystal's r²SCAN+rVV10 relaxation in VASP, with steps from PET-MAD, 6 runs (12 to 24 atoms): 246 to 776 s each on 16 vCPUs (AMD EPYC, Intel Xeon).", "a search of the faces with the learned potential PET-MAD, 4 runs (36 to 72 atoms): 219 to 600 s each on 16 vCPUs (AMD EPYC, Intel Xeon).", "a film's r²SCAN+rVV10 relaxation in VASP, with steps from PET-MAD, 14 runs (36 to 72 atoms): 715 to 1,767 s each on 16 vCPUs (AMD EPYC, Intel Xeon).", "a search of the dopants' sites with the learned potential PET-MAD, 12 runs (71 atoms): 216 to 429 s each on 32 vCPUs (AMD EPYC, Intel Xeon).", "a search of the dopants' sites with the learned potential PET-MAD, 7 runs (71 atoms): 18 to 81 s each on 8 vCPUs (AMD EPYC, Intel Xeon).", "a film's single points in VASP, in r²SCAN+rVV10, r²SCAN, PBEsol and the LDA, with Bader's charges by critic2, 4 runs (71 to 72 atoms): 1,176 to 2,446 s each on 16 vCPUs (AMD EPYC, Intel Xeon).", "a film's one-shot HSE06 single point in VASP, after one in r²SCAN+rVV10, 4 runs (71 to 72 atoms): 584 to 1,168 s each on 16 vCPUs (AMD EPYC).", "a crystal's single points in VASP, in r²SCAN+rVV10, r²SCAN, PBEsol and the LDA, with Bader's charges by critic2 (24 atoms): 379 s on 8 vCPUs (AMD EPYC).", "a crystal's one-shot HSE06 single point in VASP, after one in r²SCAN+rVV10 (24 atoms): 148 s on 16 vCPUs (AMD EPYC).", "a molecule's r²SCAN+rVV10 relaxation in VASP, and its single points in the other functionals, 2 runs (3 to 4 atoms): 344 to 457 s each on 16 vCPUs (AMD EPYC, Intel Xeon)."]}